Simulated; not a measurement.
{"title": "Co-reactant's ligand exchange, on β-Si₃N₄(0001) with 6.0 NH₂ and 6.0 NH per nm²: first AlEt₃ monomer binds at N–H and loses Et as C₂H₆; and in this step NH₃ replaces the grafted group's Et with NH₂, releasing C₂H₆", "sort": "co-reactant's ligand exchange", "process": "Steps of this sort occur in a co-reactant's half-cycle of atomic layer deposition. These molecules and this surface are one of many combinations that were calculated for comparison, and need not be a working process.", "equation": "N–AlEt₂* + NH₃ → N–AlEt(NH₂)* + C₂H₆", "notation": "A star marks what is bound to the surface. The atoms before a grafted atom count the surface's hydrogens that its ligands have taken, and it may be bonded to more. Et is ethyl.", "surface": "β-Si₃N₄(0001) with 6.0 NH₂ and 6.0 NH per nm², carrying the product of N–H* + AlEt₃ → N–AlEt₂* + C₂H₆. Its Al atom is bonded to one N and two NH₂ of the face's own", "molecules": ["AlEt₃, triethylaluminium", "NH₃, ammonia", "C₂H₆, ethane"], "series": [{"series": "on several surfaces: first AlEt₃ monomer binds at X–H and loses Et as C₂H₆; and in this step NH₃ replaces the grafted group's Et with NH₂, releasing C₂H₆", "what_changes": "the surface", "here": "β-Si₃N₄(0001) with 6.0 NH₂ and 6.0 NH per nm²"}, {"series": "on β-Si₃N₄(0001) with 6.0 NH₂ and 6.0 NH per nm²: first MEt₃ binds at N–H and loses Et as C₂H₆; and in this step NH₃ replaces the grafted group's Et with NH₂, releasing C₂H₆", "what_changes": "the central atom M", "here": "Al"}, {"series": "on β-Si₃N₄(0001) with 6.0 NH₂ and 6.0 NH per nm²: first AlL₃ binds at N–H and loses L as HL; and in this step NH₃ replaces the grafted group's L with NH₂, releasing HL", "what_changes": "the ligand L", "here": "Et"}, {"series": "on β-Si₃N₄(0001) with 6.0 NH₂ and 6.0 NH per nm²: first AlEt₃ monomer binds at N–H and loses Et as C₂H₆; and in this step HY replaces the grafted group's Et with Y, releasing C₂H₆", "what_changes": "the molecule HY", "here": "NH₃"}, {"series": "on β-Si₃N₄(0001) with 6.0 NH₂ and 6.0 NH per nm²: first AlEt₃ monomer binds at N–H and loses Et as C₂H₆; and in this step NH₃ replaces the grafted group's Et with NH₂, releasing C₂H₆, with or without a helper, whose own adsorption counts in energies from the gas", "what_changes": "the helping molecule", "here": "none"}], "method": {"slab": "The slab was cut from the bulk crystal, with five atomic planes. Its lowest layers are held at the bulk's places, and their cut bonds are capped with H. Its top was annealed with the learned potential PET-MAD-S 1.6, and r²SCAN+rVV10 then chose among several forms. The cell has r²SCAN+rVV10's own lattice constants. The crystal's own narrow channels run straight through the slab, to its held back. For this record DFT relaxed all but the 60 held atoms of the slab's 173 (AlSi₄₅C₄H₅₄N₆₉), in a periodic cell of 13.16 by 13.16 Å at 120° (1.50 nm²) that is 25 Å high.", "dft": "Plane-wave PAW DFT in our DFT code, with a cutoff of 510 eV (around which the plane waves fade out), the Γ point alone, Gaussian smearing of 0.01 eV and a dipole correction. Each gas is one molecule in a box, at the same cutoff. Structures were converged on r²SCAN+rVV10's own forces, to 0.03 eV/Å unless a doubt says otherwise, by our optimiser, in which a learned potential only chooses the next point. Each energy is then a single point with a search for lower electronic states, magnetic ones included. The values in HSE06-D3(BJ), rev-vdW-DF2, RPBE and ωB97M-V are such single points on r²SCAN+rVV10's structures, and not those methods' own minima or saddles. RPBE has no dispersion term, so can put a state that dispersion binds, as it does a large adsorbed molecule, far too high.", "search": "Paths were searched with the potential PET-MAD (PET-MAD-S 1.6, learned from r²SCAN without spin), with D3(BJ) added. From 7 choices of reacting atoms it relaxed 212 poses with the bonds half made, tried to climb from 32 of them to saddles, and drove the bonds from 20 other starts, and found 23 paths, repeats included. The choices were of these sorts: at the grafted Al, with the molecule's hydrogen going straight to the Et; at the grafted Al, with the molecule's proton passed on by an NH₂ bonded to one Si; at the grafted Al, with the molecule's proton passed on by an NH bonded to two Si; at the grafted Al, with the molecule's proton passed on by an NH₂ bonded to one Al and one Si. A second learned potential made 171 further searches for saddles and relaxed 200 poses of the adsorbed gas. The path that is given began as the second potential's proposal. 7 of the lowest paths were then tried in DFT. The record gives one that runs downhill from the gas if there is one, and otherwise the lowest, preferring those without side reactions. Each saddle has a negative curvature in DFT, and was followed down on both sides. A lower path, or another reaction altogether, may exist. Any barrier between the gas and the path's start wasn't searched for in DFT.", "zero_point_terms": "They are harmonic, from the vibrations of 13 atoms at and around the reacting bonds, with all the others held. Each is for r²SCAN+rVV10's own states, and needn't suit a method whose value is between others. None is given for a value whose free molecule isn't wholly among those atoms. ", "warnings": "The optimiser's points go through the program's interface for dynamics, which can warn of a trajectory's energy whenever the search jumps to an unrelated structure. A real change of electronic state at a given structure shows against its single point, and is then listed as a doubt."}, "known_errors": ["This sort of step missed our check against measurements. Against 4 measured apparent activation energies, of silanes with silica's OH and of water with Al–CH₃, with zero-point terms added, r²SCAN+rVV10 was off by 0.27 eV on average (31% of their mean size), and too low in 2. On the same structures the error was 0.26 eV (30%) in HSE06-D3(BJ), 0.28 eV (33%) in rev-vdW-DF2, 0.48 eV (56%) in RPBE. Of 5 differences over 0.3 eV between those cases, r²SCAN+rVV10 had the right sign in 3, and was off by 0.45 eV (55%) on average. One reference was measured in supercritical CO₂, and one is our slope through two measured rates. No barrier of a metal precursor, or on a nitride, was checked. As a rough test of energies, one molecule's ligand exchanges in r²SCAN+rVV10 released this share of a whole cycle's measured heat, which includes the film's condensation: 72% for Al₂O₃.", "In 97 random steps of this kind, searched with one potential, a second search with twice the tries found a path more than 0.1 eV lower, or one with no barrier, in 16, where barriers averaged 0.9 eV. Three slower ones hadn't ended, and neither search can find a mechanism that wasn't among its routes.", "On our structures, mostly of non-metals, VASP's single points repeated 133 of r²SCAN+rVV10's barriers to 0.008 eV on average (1% of their mean size), and 159 reaction energies to 0.012 eV (1%). A finer k-mesh moved such values by under 0.01 eV on average (under 1%), and by 0.17 eV at most.", "Energies are electronic ones, extrapolated to no smearing, with no zero-point, thermal or entropy terms and no spin–orbit coupling. They hold for this slab and coverage, and the slab's size wasn't varied for this case."], "doubts": ["Some of these results are doubtful; see the notes after them."], "reacting_bonds": {"site_and_mechanism": "at the grafted Al, with the molecule's hydrogen going straight to the Et", "bonds_to_form": ["H175–C168", "Al159–N174"], "bonds_to_break": ["N174–H175", "Al159–C168"]}, "outcome": "Two saddles were found on the path.", "values": [{"quantity": "barrier"}, {"quantity": "saddle's energy from the gas"}, {"quantity": "reverse barrier"}, {"quantity": "adsorption energy", "definition": "The energy of the adsorbed complex less that of the reactants apart. It's negative where the gas binds, before it reacts. Only places near the reacting sites were searched.", "eV": {"r²SCAN+rVV10": -0.35, "HSE06-D3(BJ)": -0.34, "rev-vdW-DF2": -0.31, "RPBE": 0.0, "ωB97M-V": -0.34}, "agreement": "The slab's 4 methods with dispersion agree on the sign, and span 0.04 eV, or 11% of r²SCAN+rVV10's value.", "zero_point_term_to_add_eV": {"r²SCAN+rVV10": 0.07}}, {"quantity": "reaction energy", "definition": "The energy of the products apart less that of the reactants apart. It's negative where the step releases energy. The surface after was relaxed from this path's end, and may not be in its lowest form.", "eV": {"r²SCAN+rVV10": -1.02, "HSE06-D3(BJ)": -0.94, "rev-vdW-DF2": -0.97, "RPBE": -1.14, "ωB97M-V": -0.96}, "agreement": "The slab's 4 methods with dispersion agree on the sign, and span 0.08 eV, or 8% of r²SCAN+rVV10's value. RPBE, without dispersion, has the same sign as r²SCAN+rVV10."}, {"quantity": "reaction energy to the lowest product found", "definition": "The same equation's energy, to the lowest product of a separate search over sites and conformers, which a learned potential proposed and DFT relaxed. No path to that product was calculated. This case's series take this value. Its route or site, before it relaxed: at the grafted Al, with the molecule's proton passed on by an NH₂ bonded to one Si. In it N141 is bonded to H145, H175 and Si88; Al159 is bonded to N174, N101, C168, N133 and N152; N174 is bonded to H176, H177 and Al159; H175 is bonded to N141.", "eV": {"r²SCAN+rVV10": -1.25, "HSE06-D3(BJ)": -1.18, "rev-vdW-DF2": -1.21, "RPBE": -1.44, "ωB97M-V": -1.17}, "agreement": "The slab's 4 methods with dispersion agree on the sign, and span 0.08 eV, or 6% of r²SCAN+rVV10's value. RPBE, without dispersion, has the same sign as r²SCAN+rVV10."}, {"quantity": "reaction energy before anything leaves", "definition": "The energy of the path's end less that of the reactants apart.", "eV": {"r²SCAN+rVV10": -1.26, "HSE06-D3(BJ)": -1.2, "rev-vdW-DF2": -1.18, "RPBE": -1.02, "ωB97M-V": -1.22}, "agreement": "The slab's 4 methods with dispersion agree on the sign, and span 0.08 eV, or 6% of r²SCAN+rVV10's value. RPBE, without dispersion, has the same sign as r²SCAN+rVV10.", "zero_point_term_to_add_eV": {"r²SCAN+rVV10": 0.08}}, {"quantity": "desorption energy of what leaves", "definition": "The energy of the products apart less that of the path's end. It includes the surface's relaxation afterwards, and no barrier to it was searched for.", "eV": {"r²SCAN+rVV10": 0.24, "HSE06-D3(BJ)": 0.26, "rev-vdW-DF2": 0.21, "RPBE": -0.13, "ωB97M-V": 0.26}, "agreement": "The slab's 4 methods with dispersion agree on the sign, and span 0.05 eV, or 21% of r²SCAN+rVV10's value. RPBE, without dispersion, has the opposite sign to r²SCAN+rVV10."}], "states": {"about": "All of these are r²SCAN+rVV10's, unless a key names another method. An atom's number is its place in the cell, and a bonded neighbour is any atom within about 1.3 times the sum of the covalent radii, which at a saddle can be a mere contact. Energies count from the surface before the step, with any arriving gas far away. An imaginary wavenumber is from DFT's curvature along a direction that the optimiser's model gave, so its size is a lower limit. Stiff vibrations are the harmonic ones above 1300 cm⁻¹, of the atoms around the reacting bonds alone. A slab's gap and edges are those of the whole thin slab at its k-points, surface states and underside included, so they aren't the material's own. Where a molecule has no bound empty level, its LUMO is a state of its box. The dipole is the whole cell's, and is positive where its positive end is on top.", "in_order": [{"state": "the surface before the step", "is": "a minimum", "lengths_Å": {"Al159–C168": 2.02}, "stiff_vibrations_per_cm": [1464, 2964, 3015], "bonded_neighbours_Å": {"Al159": "N101 1.91, N152 2.21, N133 2.31, C161 2.01, C168 2.02", "C168": "H173 1.10, H172 1.10, C167 1.53, Al159 2.02"}, "bader_charges_e": {"Al159": 2.44, "C168": -0.59}, "gap_eV": {"r²SCAN+rVV10": 3.92, "HSE06-D3(BJ)": 4.45}, "band_edges_from_the_vacuum_eV": {"r²SCAN+rVV10": {"highest_filled": -4.69, "lowest_empty": -0.76}, "HSE06-D3(BJ)": {"highest_filled": -5.27, "lowest_empty": -0.83}}, "dipole_e_Å": 0.39}, {"state": "the arriving gas", "is": "a molecule of NH₃", "lengths_Å": {"N174–H175": 1.01}, "stiff_vibrations_per_cm": [1669, 1671, 3472, 3592, 3593], "bonded_neighbours_Å": {"N174": "H176 1.01, H175 1.01, H177 1.01", "H175": "N174 1.01"}, "bader_charges_e": {"N174": -1.05, "H175": 0.35}, "homo_lumo_gap_eV": {"r²SCAN+rVV10": 6.23, "HSE06-D3(BJ)": 6.76}}, {"state": "the adsorbed complex", "is": "a minimum off the path, the lowest that was found with the gas whole, which may lie at another site", "energy_eV": -0.35, "lengths_Å": {"N174–H175": 1.01, "N174–H136": 2.28, "H177–N151": 2.31}, "stiff_vibrations_per_cm": [1464, 1656, 1682, 2967, 3013, 3412, 3538, 3582], "bonded_neighbours_Å": {"H136": "N133 1.03", "N151": "H157 1.01, H154 1.02, Si92 1.74", "N174": "H175 1.01, H176 1.01, H177 1.02", "H175": "N174 1.01", "H177": "N174 1.02"}, "bader_charges_e": {"H136": 0.42, "N151": -1.55, "N174": -1.1, "H175": 0.35, "H177": 0.39, "sum over the atoms from the gas": 0.0}, "gap_eV": {"r²SCAN+rVV10": 3.83, "HSE06-D3(BJ)": 4.34}, "dipole_e_Å": 0.47}, {"state": "the path's start", "is": "a minimum", "energy_eV": 0.08, "lengths_Å": {"H175–C168": 3.2, "Al159–N174": 4.14, "N174–H175": 1.01, "Al159–C168": 2.04}, "other_bonds_since_the_reactants": "N152–Al159 parted"}, {"state": "saddle 1", "is": "a saddle", "energy_eV": 0.41, "lengths_Å": {"H175–C168": 2.68, "Al159–N174": 2.65, "N174–H175": 1.01, "Al159–C168": 2.06}, "angles_deg": {"N174–H175–C168": 95, "Al159–C168–H175": 80, "H175–N174–Al159": 106, "C168–Al159–N174": 76}, "imaginary_wavenumber_per_cm": 74, "stiff_vibrations_per_cm": [1446, 1646, 1654, 2978, 3008, 3449, 3567, 3585], "bonded_neighbours_Å": {"Al159": "C161 2.00, C168 2.06, N133 2.01, N101 2.02", "C168": "H172 1.10, H173 1.10, C167 1.54, Al159 2.06", "N174": "H175 1.01, H176 1.01, H177 1.01", "H175": "N174 1.01"}, "bader_charges_e": {"Al159": 2.43, "C168": -0.56, "N174": -1.11, "H175": 0.36}, "gap_eV": {"r²SCAN+rVV10": 3.83, "HSE06-D3(BJ)": 4.34}, "dipole_e_Å": 0.48, "other_bonds_since_the_reactants": "N152–Al159 parted"}, {"state": "intermediate 1", "is": "a minimum", "energy_eV": 0.36, "lengths_Å": {"H175–C168": 2.61, "Al159–N174": 2.22, "N174–H175": 1.01, "Al159–C168": 2.06}, "other_bonds_since_the_reactants": "N152–Al159 parted"}, {"state": "saddle 2", "is": "a saddle", "energy_eV": 1.32, "lengths_Å": {"H175–C168": 1.99, "Al159–N174": 2.07, "N174–H175": 1.03, "Al159–C168": 2.91}, "angles_deg": {"N174–H175–C168": 143, "Al159–C168–H175": 54, "H175–N174–Al159": 93, "C168–Al159–N174": 68}, "imaginary_wavenumber_per_cm": 180, "stiff_vibrations_per_cm": [1440, 1576, 1668, 2877, 2911, 3251, 3481, 3564], "bonded_neighbours_Å": {"Al159": "N101 1.94, N133 2.01, N174 2.07, C161 1.99", "C168": "H173 1.11, H172 1.11, C167 1.54", "N174": "H177 1.01, H176 1.01, H175 1.03, Al159 2.07", "H175": "N174 1.03"}, "bader_charges_e": {"Al159": 2.45, "C168": -0.41, "N174": -1.29, "H175": 0.46}, "gap_eV": {"r²SCAN+rVV10": 2.83, "HSE06-D3(BJ)": 3.28}, "dipole_e_Å": 0.38, "other_bonds_since_the_reactants": "N152–Al159 parted"}, {"state": "the path's end", "is": "a minimum", "energy_eV": -1.26, "lengths_Å": {"H175–C168": 1.09, "Al159–N174": 1.86, "N174–H175": 2.82, "Al159–C168": 4.88}, "bonded_neighbours_Å": {"Al159": "N174 1.86, N101 1.90, N152 2.24, N133 2.25, C161 2.00", "C168": "H172 1.09, H173 1.09, H175 1.09, C167 1.52", "N174": "H177 1.01, H176 1.01, Al159 1.86", "H175": "C168 1.09"}, "bader_charges_e": {"Al159": 2.48, "C168": 0.04, "N174": -1.48, "H175": 0.0}, "gap_eV": {"r²SCAN+rVV10": 3.84, "HSE06-D3(BJ)": 4.35}, "dipole_e_Å": 0.49}, {"state": "the surface after the step", "is": "a minimum", "lengths_Å": {"Al159–N174": 1.86}, "stiff_vibrations_per_cm": [1575, 3522, 3606], "bonded_neighbours_Å": {"Al159": "N174 1.86, N101 1.90, N152 2.23, N133 2.27, C161 2.00", "N174": "H177 1.01, H176 1.01, Al159 1.86"}, "bader_charges_e": {"Al159": 2.48, "N174": -1.49}, "gap_eV": {"r²SCAN+rVV10": 3.84, "HSE06-D3(BJ)": 4.37}, "band_edges_from_the_vacuum_eV": {"r²SCAN+rVV10": {"highest_filled": -4.59, "lowest_empty": -0.75}, "HSE06-D3(BJ)": {"highest_filled": -5.18, "lowest_empty": -0.81}}, "dipole_e_Å": 0.47}, {"state": "the leaving gas", "is": "a molecule of C₂H₆", "lengths_Å": {"H175–C168": 1.09}, "stiff_vibrations_per_cm": [1407, 1502, 1503, 3030, 3093, 3094], "bonded_neighbours_Å": {"C168": "H172 1.09, H173 1.09, H175 1.09, C167 1.52", "H175": "C168 1.09"}, "bader_charges_e": {"C168": 0.06, "H175": -0.02}, "homo_lumo_gap_eV": {"r²SCAN+rVV10": 8.37, "HSE06-D3(BJ)": 8.77}}]}, "structures": {"about": "Positions in Å of the reacting groups and the atoms that hold them, with the vacuum along +z. The slab is periodic in its plane, so two bonded atoms may be printed a cell apart. The minima and saddles are r²SCAN+rVV10's.", "saddle 2": "N101 4.56 10.04 13.11; N133 2.13 8.99 14.36; N152 6.83 8.95 14.43; Al159 4.06 9.31 14.83; C161 4.17 7.70 16.00; C167 0.91 10.22 17.01; C168 2.34 10.73 16.71; H169 0.91 9.15 17.25; H170 0.41 10.73 17.85; H171 0.24 10.34 16.15; H172 2.87 10.65 17.67; H173 2.28 11.82 16.52; N174 5.15 10.48 16.14; H175 4.33 10.73 16.70; H176 5.81 9.95 16.71; H177 5.59 11.33 15.80"}, "notes_on_the_results": {"doubts": ["The path's start lies 0.44 eV above the adsorbed complex. No path up to it was converged, so a higher saddle may lie there. Or a much easier way may start from that complex.", "Another proposed path, which might be lower, came to nothing in DFT. The path has a hump, at which no saddle was found."]}, "run_times": ["search for the lowest product with the learned potential PET-MAD and D3(BJ), 2 runs (177 to 181 atoms): 704 to 852 s each on 16 vCPUs (AMD EPYC, Intel Xeon).", "first guesses at the step's saddles with the learned potential PET-MAD and D3(BJ), 2 runs (177 to 181 atoms): 460 to 756 s each on 16 vCPUs (Intel Xeon).", "relaxations with a learned potential, and not DFT, 3 runs (169 to 177 atoms): 34 to 70 s each on one shared H100.", "checks of the proposed structures with the learned potential PET-MAD and D3(BJ), 3 runs (177 to 181 atoms): 45 to 784 s each on 8 vCPUs (AMD EPYC, Intel Xeon).", "r²SCAN+rVV10 relaxation in our DFT code, with the learned potential PET-MAD choosing the steps, 16 runs (159 to 177 atoms): 33 to 87 s each on 16 vCPUs (AMD EPYC, Intel Xeon).", "r²SCAN+rVV10 single point in our DFT code, with a search for lower electronic states, 21 runs (159 to 177 atoms): 46 to 134 s each on 16 vCPUs (AMD EPYC, Intel Xeon).", "r²SCAN+rVV10 relaxation of a molecule in our DFT code, with the learned potential PET-MAD choosing the steps, 4 runs (4 to 22 atoms): 14 to 65 s each on 8 vCPUs (AMD EPYC, Intel Xeon).", "r²SCAN+rVV10 single point of a molecule in our DFT code, with a search for lower electronic states, 4 runs (4 to 22 atoms): 13 to 39 s each on 8 vCPUs (AMD EPYC, Intel Xeon).", "search for the step's paths with the learned potential PET-MAD and D3(BJ) (177 atoms): 11,689 s on 16 vCPUs (AMD EPYC).", "searches for saddles and their ends with a learned potential, and not DFT, 3 runs (177 atoms): 57 to 745 s each on one shared H100.", "turning groups about their bonds, with no energies: 5 s on 4 vCPUs (AMD EPYC).", "r²SCAN+rVV10 search for saddles and their ends in our DFT code, with the learned potential PET-MAD choosing the steps (177 atoms): 6,786 s on 16 vCPUs (AMD EPYC).", "rev-vdW-DF2 single point in our DFT code, with a search for lower electronic states, 2 runs (169 to 173 atoms): 53 to 63 s each on 16 vCPUs (AMD EPYC).", "RPBE single point in our DFT code, with a search for lower electronic states, 2 runs (169 to 173 atoms): 26 to 41 s each on 16 vCPUs (AMD EPYC).", "HSE06-D3(BJ) single point in our DFT code, with a search for lower electronic states, 2 runs (169 to 173 atoms): 15 to 18 s each on one H200.", "ωB97M-V single point in our DFT code, with a search for lower electronic states, 2 runs (169 to 173 atoms): 22 to 23 s each on one H200.", "rev-vdW-DF2 single point of a molecule in our DFT code, with a search for lower electronic states, 2 runs (4 to 8 atoms): 11 to 18 s each on 8 vCPUs (AMD EPYC).", "RPBE single point of a molecule in our DFT code, with a search for lower electronic states, 2 runs (4 to 8 atoms): 7 to 12 s each on 8 vCPUs (AMD EPYC).", "HSE06-D3(BJ) single point of a molecule in our DFT code, with a search for lower electronic states, 2 runs (4 to 8 atoms): 15 to 27 s each on 8 vCPUs (AMD EPYC).", "ωB97M-V single point of a molecule in our DFT code, with a search for lower electronic states, 2 runs (4 to 8 atoms): 38 to 60 s each on 8 vCPUs (AMD EPYC).", "rev-vdW-DF2 single points on 5 structures in our DFT code, with a search for lower electronic states (177 atoms): 307 s on 16 vCPUs (AMD EPYC).", "RPBE single points on 5 structures in our DFT code, with a search for lower electronic states (177 atoms): 214 s on 16 vCPUs (AMD EPYC).", "HSE06-D3(BJ) single points on 5 structures in our DFT code, with a search for lower electronic states (177 atoms): 61 s on one H200.", "ωB97M-V single points on 5 structures in our DFT code, with a search for lower electronic states (177 atoms): 163 s on one H200.", "r²SCAN+rVV10 force constants by finite differences in our DFT code, 6 runs (169 to 177 atoms): 481 to 850 s each on 16 vCPUs (AMD EPYC, Intel Xeon).", "r²SCAN+rVV10 force constants by finite differences in our DFT code, 2 runs (4 to 8 atoms): 47 to 107 s each on 8 vCPUs (AMD EPYC)."]}